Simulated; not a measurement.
{"formula": "Ag2AsS2", "space_group": "C2/m", "property": "orbital make-up of the electronic states", "method": {"name": "r²SCAN, with Löwdin's projections of the states", "program": "our DFT code", "known_error": "In our tests on 61 crystals, our DFT code and VASP agreed within 0.05 eV on a centre and 1 point on a share nine times in ten, but another choice of orbitals often changes a share by 10 to 60% of itself, and typically moves a centre by 0.1 eV, or by 0.3 for an early metal's d and 0.7 for a metal's p."}, "notes": ["Our DFT code projects the states on free atoms' orbitals, made orthogonal by Löwdin's method, and our own script averages over energy, so counts and shares are approximate.", "A shell's centre is the mean energy of the middle 80% of its filled states, over all its element's atoms, and its marks are the means around their 10% and 90% points. Its count includes its share of the bonds, so a formally empty shell has one too.", "Energies are from the Fermi level, and states are counted down to −12 eV, or −17 for As 4s, As 4p and S 3p. A shell may have gaps between its marks, so its centre is a mean and needn't be a level. Weight in a distant band can pull a mark far out, and the centre too.", "Densities of states are of both spins, and are converged to about 5%, except beside narrow peaks and in dips. Those at the Fermi level are averaged over about 0.1 eV, so beside a steep edge they take in its tail.", "The rest of the states lies in shells that aren't named, such as most elements' outer s, or in no orbital, as between the atoms. Most metals' empty p shells aren't projected on, so their neighbours' counts and shares take in part of that weight."], "structure": {"cell": {"a": 13.83, "b": 3.966, "c": 8.89, "beta": 110.08}, "sites": [["Ag", "4i", 0.0826, 0, 0.3962], ["Ag", "4i", 0.3297, 0, 0.975], ["As", "4i", 0.3471, 0, 0.3969], ["S", "4i", 0.193, 0, 0.2056], ["S", "4i", 0.453, 0, 0.2559]], "relaxed_in": "r²SCAN", "starting_structure": "a calculated one from the Alexandria database"}, "values": {"filled_shells": {"Ag 4d": {"electrons_per_atom": 9.8, "centre_eV": -4.05, "lower_mark_eV": -5.3, "upper_mark_eV": -2.4}, "As 4s": {"electrons_per_atom": 1.7, "centre_eV": -11.2, "lower_mark_eV": -15.1, "upper_mark_eV": -4.1}, "As 4p": {"electrons_per_atom": 3.1, "centre_eV": null, "lower_mark_eV": null, "upper_mark_eV": -1.0}, "S 3p": {"electrons_per_atom": 4.7, "centre_eV": -3.61, "lower_mark_eV": -6.4, "upper_mark_eV": -1.0}}, "states_at_the_fermi_level_per_eV_per_atom": 0.13, "mean_states_per_eV_per_atom_in_ranges_from_the_fermi_level": {"−1.5 to 0 eV": 0.48, "−0.3 to 0 eV": 0.15, "0 to 0.3 eV": 0.12, "0 to 1.5 eV": 0.13}, "shares_at_the_fermi_level_percent": {"As 4p": 40, "S 3p": 33, "Ag 4d": 14, "As 4s": 3, "the rest": 9}, "states_at_the_fermi_level_per_eV_per_atom_of_its_element": {"Ag 4d": 0.048, "As 4s": 0.023, "As 4p": 0.27, "S 3p": 0.11}}, "ground_state": {"method": "r²SCAN", "program": "our DFT code", "energy_above_hull_meV_per_atom": 61, "magnetic_order": "none"}, "notes_on_the_results": {"notes": ["Part of As 4p lies far down, among the s bands, which pull its lower mark down to −10.2 eV, and can pull its centre too, which comes out at −4.29 eV, so neither is given as a value.", "Within 1.5 eV of the Fermi level the density of states, per eV and atom and averaged over about 0.1 eV, is highest (0.78) at −1.05 eV. Within 1.5 eV of the Fermi level it is lowest (0.11) at +1.10 eV.", "The remaining notes are on the crystal's structure and ground state.", "The crystal lies 61 meV per atom above another structure of this formula, one from the Materials Project in space group Pc."]}, "run_times": {"this_property": ["Our DFT code, r²SCAN single point with density of states (10 atoms, 405 k-points, 2,312-point k-mesh for the density of states): 63 s on 16 vCPUs (AMD EPYC)."]}}